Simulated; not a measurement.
{"formula": "KNaOsCl6", "space_group": "P312", "property": "altermagnetism and spin splitting", "method": {"name": "r²SCAN+rVV10", "program": "dft", "known_error": "Its classing of a given order agreed with a second analysis for all 137 antiferromagnets in our tests, so it is as sure as the calculated order and structure."}, "notes": ["These values belong to the calculated collinear order, which may well not be the real one, and another order would have others.", "The values leave out spin–orbit coupling.", "The remaining notes are on the crystal's structure and ground state.", "Without a U, the gap in r²SCAN+rVV10 of a compound with moments on an open d shell can be several times too narrow.", "The magnetic orders were compared without spin–orbit coupling, which is strong on Os, and can change which is lowest.", "r²SCAN+rVV10 can choose the wrong magnetic order, or give one to a crystal that really has none."], "caution": "The crystal's structure or ground state is in some doubt; see the notes after the results.", "values": {"is_altermagnet": false, "largest_spin_moment_within_a_sphere_μB": 1.19}, "structure": {"cell": {"a": 6.722, "c": 6.386}, "sites": [["K", "1a", 0, 0, 0], ["Na", "1d", "1/3", "2/3", 0.5], ["Os", "1f", "2/3", "1/3", 0.5], ["Cl", "6l", 0.3881, 0.0455, 0.7132]], "relaxed_in": "r²SCAN+rVV10", "starting_structure": "a calculated one from the Alexandria database"}, "ground_state": {"method": "r²SCAN+rVV10", "program": "dft", "energy_above_hull_meV_per_atom": 59, "magnetic_order": "antiferromagnetic"}, "notes_on_the_results": {"notes": ["In the calculated order, spins are opposed in all of the Os–Os pairs at 6.39 Å and in 2/3 at 6.72 Å. The real crystal's pattern can be another.", "It isn't an altermagnet, since a translation takes one spin's atoms to the other's, which makes the two spins' bands the same at every k-point. None of the orders that were searched is one.", "The remaining notes are on the crystal's structure and ground state.", "In its magnetic order, a distortion strains the crystal by up to 0.8% and shifts atoms by up to 0.06 Å, which is averaged out in the structure that is given.", "By the formula's charges, its Os has four 5d electrons, and in an octahedron spin–orbit coupling usually leaves such an ion with no moment (J = 0). So the real crystal may well have no moments on Os, and no order of them. In our tests K₂OsBr₆ and Ba₂YIrO₆ kept their moments even with the coupling, though both are really non-magnetic (Warzanowski et al., doi:10.1103/PhysRevB.108.125120, 2023; and Hammerath et al., arXiv:1707.06027, 2017)."]}}